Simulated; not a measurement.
{"formula": "NiAuIn4", "space_group": "P4/mmm", "property": "optical response and colour of a metal", "method": {"name": "r²SCAN", "program": "dft", "known_error": "In our tests on 21 metals, its reflectance near 633 nm missed the measured one by 4 percentage points in the median, but by 19 to 28 in copper, TiN and AuAl₂, and in an earlier test by 38 in VN."}, "notes": ["The spectrum is that of independent particles, without local fields or spin–orbit coupling. The free electrons' damping isn't calculated, but taken as 0.1 eV. The transitions between bands are smeared by 0.1 eV, and their lifetimes, which would smooth peaks and dips, are left out.", "A reflectance is a flat surface's at normal incidence, and the colour is that of its mirror reflection in daylight. They and ε are means over polarisations. The film is free-standing and has that mean ε, and the sunlight is AM1.5G. The sphere is far smaller than the wavelength, and a value for a range is a mean over photon energy. The dip is the lowest clear local minimum from 390 to 750 nm, and its place is only rough.", "The lowest plasmon is taken as the first energy at which ε₁ rises through zero with an ε₂ under 2, or under 5 if that zero is sharp. The strongest peak of energy loss can lie far higher. Over 8 eV ε₁ often grazes zero, so the plasmon can be many eV wide, and another zero could have counted. Its energy hasn't been tested against measurement."], "structure": {"cell": {"a": 4.45, "c": 6.503}, "sites": [["Ni", "1a", 0, 0, 0], ["Au", "1d", 0.5, 0.5, 0.5], ["In", "4i", 0, 0.5, 0.2305]], "relaxed_in": "r²SCAN", "starting_structure": "a calculated one from the Alexandria database"}, "values": {"unscreened_plasma_energy_of_free_electrons_eV": 7.17, "least_unscreened_plasma_energy_over_polarisations_eV": 6.74, "polarisation_of_plasmon_and_onset": "none, as they are those of the mean ε", "lowest_plasmon_eV": 11.53, "interband_onset_eV": null, "reflectance_percent": {"450 nm": 73, "550 nm": 59, "633 nm": 53, "650 nm": 53}, "permittivity_at_633_nm": {"ε1": -0.15, "ε2": 19}, "dip_in_reflectance": {"wavelength_nm": 670, "reflectance_percent": 52}, "interband_ε2": {"0.5 eV": 57, "0.75 eV": 30, "1 eV": 19, "1.25 eV": 12, "1.5 eV": 11, "2 eV": 20, "3 eV": 11, "5 eV": 4.3}, "plasmonic_quality_−ε1/ε2_at_633_nm": 0.01, "colour_CIELAB": {"L*": 82, "a*": -2, "b*": -11, "C*": 11}, "sunlight_absorbed_by_an_opaque_piece_percent": 28, "daylight_through_a_10_nm_film_percent": 17, "width_of_hyperbolic_range_eV": 0.0, "absorption_of_a_small_sphere_in_water_um2_per_um3": {"400 to 700 nm": 11, "700 to 1350 nm": 5.4}, "mean_interband_ε2_from_800_to_2500_nm": 23}, "ground_state": {"method": "r²SCAN", "program": "dft", "energy_above_hull_meV_per_atom": 2, "magnetic_order": "none"}, "notes_on_the_results": {"notes": ["The free electrons' plasma energy is 7.17 eV (7.4 across c and 6.7 along c). The mean ε₁ first rises through zero at 2.02 eV, but with an ε₂ of 21 that is too damped to count as a plasmon. The lowest zero that is sharp, or has little loss, is the plasmon at 11.53 eV.", "Up to 8 eV, the mean ε₂ of the transitions between bands has a local peak of 29 at 2.4 eV. It is already over 1 at 0.3 eV, the lowest energy that is looked at, so no onset is given. A clear window, in which it stays under 1 just above the plasmon, is looked for only where the plasmon lies under 5 eV.", "At 633 nm, by axis, ε is −1.0 + 18i across c and 1.6 + 22i along c.", "Between 0.5 and 5 eV, a small sphere of it in water absorbs with its most prominent peak at 1.72 eV, where its cross-section for each volume is 14 μm² per μm³ and ε is −5.5 + 13i for the polarisation that absorbs most. By 5 eV that cross-section has risen further, to 121. The sphere's plasmon needs ε₁ near −3.5 and a small ε₂.", "From 1.82 eV to 2.10 eV, ε₁ is negative for one polarisation and positive for another. But to count as hyperbolic it has to be larger in size than ε₂ in both, and no such range is 0.05 eV wide. Within that stretch it comes nearest at 1.90 eV, where ε is −1.4 + 17i across c and 1.6 + 20i along c."]}, "run_times": {"this_property": ["r²SCAN single point with independent-particle optics (6 atoms, 490 k-points, 245-point k-mesh for the optics, 89 bands, k·p interpolation between the k-points): 49 s on 4 vCPUs (AMD EPYC)."]}}